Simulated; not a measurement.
{"formula": "Sr2LaRh9", "space_group": "R-3m", "property": "plasma frequency and Fermi velocity", "method": {"name": "r²SCAN", "program": "The DFT code and BoltzTraP2 26.3.1", "known_error": "In our tests on 28 metals, its plasma frequencies missed the measured ones by 13% in the median and were mostly too high, most of all in the magnets Fe and FeSn, at 1.7 and 2.6 times the measured."}, "notes": ["BoltzTraP2 interpolated the bands from 290 irreducible k-points. The sums over the Fermi surface are at 300 K, without spin–orbit coupling. The plasma frequency is Drude's, unscreened. All electrons are taken to have one mean free path λ, which isn't calculated. Correlations that make electrons heavier are left out."], "values": {"plasma_frequency_eV": 3.31, "rms_fermi_velocity_1e5_m_per_s": 3.01, "resistivity_times_mean_free_path_1e-16_ohm_m2": 15.3, "lowest_plasma_frequency_eV": 2.08, "highest_plasma_frequency_eV": 3.77, "resistivity_times_mean_free_path_along_best_axis_1e-16_ohm_m2": 12.3, "resistivity_times_mean_free_path_along_worst_axis_1e-16_ohm_m2": 30.0}, "structure": {"cell": {"a": 5.347, "c": 26.455}, "sites": [["Sr", "6c", 0, 0, 0.1411], ["La", "3a", 0, 0, 0], ["Rh", "3b", 0, 0, 0.5], ["Rh", "6c", 0, 0, 0.3317], ["Rh", "18h", 0.1636, 0.8364, 0.413]], "relaxed_in": "r²SCAN", "starting_structure": "a calculated one from the Alexandria database"}, "ground_state": {"method": "r²SCAN", "program": "dft", "energy_above_hull_meV_per_atom": 18, "magnetic_order": "none"}, "notes_on_the_results": {"notes": ["The plasma frequency is 3.77 eV in the ab plane and 2.08 along c, with a root mean square of 3.31. On their own k-mesh, these sums have 0.84 states per eV and atom at the Fermi level.", "The resistivity times λ is 12.3 × 10⁻¹⁶ Ω m² in the ab plane and 30.0 along c, with a harmonic mean of 15.3."]}, "run_times": {"this_property": ["r²SCAN single point with band energies (12 atoms, 242 k-points, bands at 48 k-points): 26 s on 4 vCPUs (AMD EPYC).", "r²SCAN single point with band energies, 4 runs (12 atoms, 242 k-points): from 11 s (bands at 98 k-points) to 28 s (bands at 320 k-points) on 16 vCPUs (AMD EPYC), summing to 78 s.", "BoltzTraP2, band interpolation and Boltzmann transport, 3 runs (12 atoms): from 4 s (10 bands, 48 irreducible k-points) to 6 s (11 bands, 290 irreducible k-points) on 4 vCPUs (AMD EPYC), summing to 14 s.", "Together these used 23 vCPU-minutes."]}}